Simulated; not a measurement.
{"formula": "Rb3NpO4", "space_group": "P2/c", "property": "relaxed structure and formation energy", "method": {"name": "r²SCAN", "program": "dft", "known_error": "On compounds of Pa to Cm in our tests, with or without rVV10, it missed over 50 measured formation enthalpies by 0.07 to 0.08 eV per atom and 147 volumes by 2.2% on average."}, "notes": ["A learned potential took the relaxation's first steps, and DFT finished it. No distortion of lower symmetry was looked for, except any that an order of spins or orbitals brings, so the crystal may be unstable against one.", "The values with spin–orbit coupling rest on a further run, with no atom moved and the spins started along c. All the others leave it out. With Pa to Cm we haven't tested the coupling's effect on the formation energy against measurement, and it can differ much between functionals and between programs.", "The hull is built from a list of measured and predicted phases of these elements, in the same method. Most of those were relaxed by a learned potential and then loosely by DFT, which in a few left the potential's cell as it was.", "In our tests the cohesive energies of Th to Cm missed by up to 1 eV per atom.", "A label such as Rb1 counts that element's sites, in the structure's order.", "The formation energy is relative to bcc Rb, α-Np and O₂ molecules.", "A partly filled 5f shell has several states in r²SCAN, and a calculation can end in one that is up to 0.1 eV per atom above the lowest, with another gap and another ranking of the magnetic orders.", "The moments on neptunium are the spins alone, without the orbital moment, which opposes the spin and is usually as large or larger. The real moments on neptunium, and their order, may be quite different, or they may vanish.", "Neptunium has no stable isotope, so this crystal is radioactive.", "r²SCAN can choose the wrong magnetic order, or give one to a crystal that really has none."], "caution": "Some of these results are doubtful; see the notes after them.", "values": {"formation_energy_eV_per_atom": -2.399, "energy_above_hull_meV_per_atom": 0, "cohesive_energy_eV_per_atom": 4.65, "band_gap_eV": 1.17, "gap_is_direct": true, "least_direct_gap_eV": 1.17, "density_g_per_cm3": 5.78, "volume_Å3_per_atom": 20.03, "magnetic_order": "ferromagnetic", "kind_of_order_is_decided_in_this_method": false, "net_moment_μB_per_formula_unit": 2.0, "formation_energy_with_spin_orbit_eV_per_atom": -2.418, "band_gap_with_spin_orbit_eV": 1.08, "dimensions_of_bonding": 3, "is_polar": false, "nearest_neighbours_Å": {"Np–O": 2.05, "Rb–O": 2.71}, "neighbours": {"Rb1": "6 O (2 at 2.77, 2 at 2.81 and 2 at 3.08 Å)", "Rb2": "6 O (2 at 2.71, 2 at 3.17 and 2 at 3.59 Å, the nearest two 158° apart)", "Rb3": "6 O (2 at 2.83, 2 at 2.86 and 2 at 2.91 Å)", "Np": "6 O (2 at 2.05, 2 at 2.16 and 2 at 2.38 Å) [NpO₆ octahedron, uneven bonds, angles 75 to 98°]", "O1": "1 Np at 2.05 Å and 5 Rb (4 at 2.71 to 2.91 and 1 at 3.59 Å)", "O2": "2 Np at 2.16 and 2.38 Å (105° apart) and 4 Rb at 2.81 to 3.17 Å"}, "shortest_distances_of_other_pairs_Å": {"Np–Np": 3.59, "Rb–Rb": 3.63, "Rb–Np": 3.84}, "lowest_mixture_of_other_formulas": [{"formula": "Rb5NpO5", "space_group": "C2/m", "share_of_atoms": 0.688, "formation_energy_eV_per_atom": -2.091, "structure_is_from": "Alexandria"}, {"formula": "Rb2NpO4", "space_group": "I4/mmm", "share_of_atoms": 0.219, "formation_energy_eV_per_atom": -2.708, "structure_is_from": "the Materials Project"}, {"formula": "NpO2", "space_group": "Fm-3m", "share_of_atoms": 0.094, "formation_energy_eV_per_atom": -3.689, "structure_is_from": "the Materials Project"}], "energy_above_that_mixture_meV_per_atom": -24}, "structure": {"cell": {"a": 6.869, "b": 7.744, "c": 6.37, "beta": 108.97}, "sites": [["Rb", "2e", 0, 0.1168, 0.25], ["Rb", "2e", 0, 0.6387, 0.25], ["Rb", "2f", 0.5, 0.388, 0.25], ["Np", "2f", 0.5, 0.8926, 0.25], ["O", "4g", 0.3018, 0.2936, 0.5742], ["O", "4g", 0.3268, 0.084, 0.017]], "relaxed_in": "r²SCAN", "before_relaxation": {"source": "a calculated one from the Alexandria database", "space_group": "P2/c", "cell": {"a": 6.929, "b": 7.874, "c": 6.373, "beta": 108.68}, "sites": [["Rb", "2e", 0, 0.1185, 0.25], ["Rb", "2e", 0, 0.6424, 0.25], ["Rb", "2f", 0.5, 0.3876, 0.25], ["Np", "2f", 0.5, 0.8931, 0.25], ["O", "4g", 0.3028, 0.2927, 0.5763], ["O", "4g", 0.329, 0.0831, 0.0127]]}}, "notes_on_the_results": {"notes": ["Through its 6 O, Np shares edges with 2 Np. That count leaves out Rb.", "Another structure of this formula, one built by analogy with a form of Na₃NpO₄, in space group Fmmm, lies 75 meV per atom above the crystal.", "The magnetic order is undecided, since the lowest states are too close to rank with confidence.", "The band gap is direct, at a point near k = (0.25, 0, −0.07). Both edges of the gap belong to the majority spin. r²SCAN puts the filled 5f levels of neptunium too high and the empty ones too low, so the real gap may be much wider than r²SCAN's, as it was by 1.5 to 2 eV in our tests of three dioxides. Here k is in the reciprocal axes of the conventional cell."]}, "run_times": {"relaxation_and_ground_state": ["The learned potential PET-OMat, first guess at the structure, which DFT may not use (16 atoms): 7 s on 4 vCPUs (AMD EPYC).", "r²SCAN single point, 8 runs (16 atoms): from 16 s (36 k-points, light settings) to 91 s (36 k-points, spin-polarised, light settings) on 4 vCPUs (Intel Xeon), summing to 8.2 min.", "r²SCAN single point, 22 runs (spin-polarised): from 17 s (32 atoms, 20 k-points, light settings) to 8.6 min (64 atoms, 12 k-points, light settings) on 16 vCPUs, summing to 37 min.", "r²SCAN relaxation (16 atoms, 36 k-points, spin-polarised, 7 steps): 87 s on 16 vCPUs (Intel Xeon).", "r²SCAN single point with band energies, 4 runs (16 atoms, spin-polarised): from 25 s (120 k-points, bands at 51 k-points) to 52 s (120 k-points, bands at 11 k-points) on 16 vCPUs, summing to 2.2 min.", "r²SCAN+SOC single point with band energies (16 atoms, 3×3×3 k-mesh, bands at 24 k-points): 55 s on 16 vCPUs (AMD EPYC).", "Together these used 12 vCPU-hours."]}}